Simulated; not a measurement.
{"formula": "AgCu2PS4", "space_group": "Pmn2_1", "property": "infrared spectrum", "method": {"name": "r²SCAN, from the harmonic vibrations at Γ and the Born charges", "program": "dft", "known_error": "In our tests of r²SCAN on 200 measured infrared and Raman lines of 41 crystals, half of the frequencies were within 1.6% and nine in ten within 7%, soft ones worst, but no intensity was compared with a measurement."}, "notes": ["By symmetry, the optical modes are 10A2, seen in Raman spectra alone; and 13A1 + 9B1 + 13B2, seen in both Raman and infrared spectra.", "The lines are at their harmonic, transverse frequencies. Stability away from Γ wasn't calculated. Only some are described one by one, mostly the strongest. Intensities are areas, averaged over directions and for a mole of the formula as it's written. A relative one has the largest as 100, and is null where symmetry forbids the line. Brackets give the direction of the field that is absorbed. Only the main shares of the kinetic energy are given. A line with no motion named may still stretch bonds.", "The remaining notes are on the crystal's structure and ground state.", "r²SCAN puts Cu's and Ag's filled d levels too high, so such a compound's gap is typically 0.6 to 1.1 eV too narrow, and can close."], "caution": "Some of these results are doubtful; see the notes after them.", "structure": {"cell": {"a": 7.633, "b": 6.267, "c": 6.176}, "sites": [["Ag", "2a", 0, 0.1486, 0], ["Cu", "4b", 0.2486, 0.3187, 0.5009], ["P", "2a", 0, 0.8129, 0.5085], ["S", "2a", 0, 0.1343, 0.5937], ["S", "2a", 0, 0.779, 0.174], ["S", "4b", 0.2204, 0.6622, 0.6333]], "relaxed_in": "r²SCAN", "starting_structure": "a calculated one from the Materials Project"}, "values": {"infrared_active_lines": 35, "strongest_line_cm-1": 480, "its_intensity_km_per_mol": 509, "total_intensity_km_per_mol": 1763, "highest_polar_longitudinal_frequency_cm-1": 514, "lines": [{"frequency_cm-1": 39, "symmetry": "A2", "relative_intensity": null, "raman_active": true, "kinetic_energy": "Ag 82%"}, {"frequency_cm-1": 150, "symmetry": "B1 (∥ a)", "relative_intensity": 10, "raman_active": true, "kinetic_energy": "S 46%, Cu 24%, P 18%"}, {"frequency_cm-1": 154, "symmetry": "B2 (∥ b)", "relative_intensity": 11, "raman_active": true, "kinetic_energy": "S 48%, Cu 35%"}, {"frequency_cm-1": 282, "symmetry": "A1 (∥ c)", "relative_intensity": 6, "raman_active": true, "kinetic_energy": "S 84%"}, {"frequency_cm-1": 301, "symmetry": "A1 (∥ c)", "relative_intensity": 7, "raman_active": true, "kinetic_energy": "S 84%"}, {"frequency_cm-1": 472, "symmetry": "A1 (∥ c)", "relative_intensity": 22, "raman_active": true, "kinetic_energy": "P 59%, S 40%", "motion": "stretches P–S"}, {"frequency_cm-1": 474, "symmetry": "A1 (∥ c)", "relative_intensity": 80, "raman_active": true, "kinetic_energy": "P 60%, S 40%", "motion": "stretches P–S"}, {"frequency_cm-1": 480, "symmetry": "B1 (∥ a)", "relative_intensity": 100, "raman_active": true, "kinetic_energy": "P 61%, S 39%", "motion": "stretches P–S"}, {"frequency_cm-1": 494, "symmetry": "B2 (∥ b)", "relative_intensity": 86, "raman_active": true, "kinetic_energy": "P 63%, S 37%", "motion": "stretches P–S"}, {"frequency_cm-1": 501, "symmetry": "B2 (∥ b)", "relative_intensity": 2, "raman_active": true, "kinetic_energy": "P 63%, S 37%", "motion": "stretches P–S"}], "all_absorbing_lines_cm-1": [45, 52, 58, 66, 69, 79, 96, 105, 114, 115, 126, 150, 154, 182, 187, 200, 205, 227, 235, 259, 266, 275, 280, 282, 290, 301, 314, 315, 374, 384, 472, 474, 480, 494, 501], "their_relative_intensities": [0, 0, 0, 0, 0, 0, 0, 0, 0, 0, 0, 10, 11, 5, 2, 1, 0, 0, 0, 0, 1, 0, 4, 6, 3, 7, 3, 1, 0, 0, 22, 80, 100, 86, 2]}, "ground_state": {"method": "r²SCAN", "program": "dft", "energy_above_hull_meV_per_atom": 0, "magnetic_order": "none"}, "notes_on_the_results": {"notes": ["The second strongest line, at 494 cm⁻¹, is 86% as strong as the strongest, so a small error could make them change places.", "The Born charges, as means over directions and each element's atoms, are 1.01 for Ag, 0.69 for Cu, 2.98 for P and −1.35 for S."]}, "run_times": {"this_property": ["r²SCAN DFPT Γ-point phonons, permittivity and Born charges with their ground state (16 atoms, 54 k-points, 360-point k-mesh for the field's response in a reduced basis): 8.5 min on 16 vCPUs (AMD EPYC)."]}}